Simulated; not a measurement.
{"formula": "La2ScRhPd2Sn3", "space_group": "Amm2", "property": "Bader charges", "method": {"name": "r²SCAN, with Bader's analysis of the density", "program": "our DFT code", "known_error": "In our tests on over 100 crystals, our DFT code's and VASP's mean charges of an element differed by 0.01 e in the median, and by about 0.3 e at most, in perchlorates, where our DFT code's match a calculation with all the electrons."}, "notes": ["A Bader charge is not an oxidation state: in a salt it's usually smaller, and in an alloy it also counts how the atoms share the space.", "Our own script averages the atoms' charges, and gives any maximum of the density on a bond between two like atoms of a non-metal or metalloid to those atoms.", "Electrons between the atoms, as in an electride, count as an atom's unless the density has a maximum there.", "The values leave out spin–orbit coupling."], "values": {"mean_charges_e": {"La": 1.44, "Sc": 1.6, "Rh": -1.15, "Pd": -1.29, "Sn": -0.25}, "mean_basin_volumes_Å3": {"La": 21.7, "Sc": 12.6, "Rh": 21.5, "Pd": 25.4, "Sn": 24.5}}, "structure": {"cell": {"a": 4.091, "b": 13.138, "c": 7.509}, "sites": [["La", "4d", 0, 0.2053, 0], ["Sc", "2a", 0, 0, 0.3961], ["Rh", "2a", 0, 0, 0.7767], ["Pd", "4e", 0.5, 0.1566, 0.2955], ["Sn", "2b", 0.5, 0, 0.0448], ["Sn", "4e", 0.5, 0.1212, 0.6611]], "relaxed_in": "r²SCAN", "starting_structure": "a calculated one from the Open Quantum Materials Database"}, "ground_state": {"method": "r²SCAN", "program": "our DFT code", "energy_above_hull_meV_per_atom": 48, "magnetic_order": "none"}, "run_times": {"this_property": ["Our DFT code, r²SCAN single point with Bader charges (9 atoms, 480 k-points): 66 s on 4 vCPUs (AMD EPYC)."]}}